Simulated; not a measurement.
{"formula": "C10H22N4O10", "space_group": "C2", "property": "Bader charges", "method": {"name": "r²SCAN+rVV10, with Bader's analysis of the density", "program": "our DFT code", "known_error": "In our tests on over 100 crystals, our DFT code's and VASP's mean charges of an element differed by 0.01 e in the median, and by about 0.3 e at most, in perchlorates, where our DFT code's match a calculation with all the electrons."}, "notes": ["Sites are numbered by element in the order of the structure's list, and are given only where an element's atoms differ by 0.05 e or more.", "A Bader charge is not an oxidation state: in a salt it's usually smaller, and in an alloy it also counts how the atoms share the space.", "Our own script averages the atoms' charges, and gives any maximum of the density on a bond between two like atoms of a non-metal or metalloid to those atoms.", "The remaining notes are on the crystal's structure and ground state.", "In a crystal of molecules, the gap in r²SCAN+rVV10 was typically 35 to 45% narrower than by G₀W₀ in our tests."], "values": {"mean_charges_e": {"C": 0.69, "H": 0.49, "O": -1.28, "N": -1.23}, "charges_of_unlike_sites_e": {"C1": -0.05, "C2": 1.77, "C3": -0.01, "C4": -0.02, "C5": 1.74, "H1": 0.52, "H2": 0.51, "H3": 0.5, "H4": 0.51, "H5": 0.62, "H6": 0.52, "H7": 0.51, "H8": 0.52, "H9": 0.63, "H10": 0.07, "H11": 0.5}, "mean_basin_volumes_Å3": {"C": 8.0, "H": 2.8, "O": 17.3, "N": 16.6}}, "structure": {"cell": {"a": 11.49, "b": 6.607, "c": 10.464, "beta": 101.44}, "sites": [["C", "4c", 0.008, 0.0008, 0.136], ["C", "4c", 0.0268, 0.0039, 0.2834], ["C", "4c", 0.1035, 1, 0.9481], ["C", "4c", 0.1095, 1.0006, 0.0824], ["C", "4c", 0.2171, 0.9916, 0.8978], ["H", "4c", 0.0174, 0.3788, 0.2351], ["H", "4c", 0.0287, 0.6345, 0.2376], ["H", "4c", 0.0689, 0.5177, 0.8828], ["H", "4c", 0.0785, 0.5018, 0.1213], ["H", "4c", 0.0746, 0.7046, 0.5969], ["H", "4c", 0.1202, 0.1909, 0.4942], ["H", "4c", 0.1795, 0.3777, 0.5957], ["H", "4c", 0.197, 0.1357, 0.6467], ["H", "4c", 0.1922, 0.7418, 0.6854], ["H", "4c", 0.1968, 0.9992, 0.1452], ["H", "4c", 0.2323, 0.7226, 0.4701], ["O", "4c", 0.0252, 0.1741, 0.3374], ["O", "4c", 0.0528, 0.8399, 0.3436], ["O", "4c", 0.1546, 0.6489, 0.6161], ["O", "4c", 0.1868, 0.5126, 0.0225], ["O", "4c", 0.2097, 0.9624, 0.7767], ["N", "4c", 0.0132, 0.5081, 0.1774], ["N", "4c", 0.1916, 0.231, 0.5673]], "relaxed_in": "r²SCAN+rVV10", "starting_structure": "a measured one from the Crystallography Open Database"}, "ground_state": {"method": "r²SCAN+rVV10", "program": "our DFT code", "energy_above_hull_meV_per_atom": 71, "magnetic_order": "none"}, "notes_on_the_results": {"notes": ["The basins leave out 2% of the cell, where the density is under 0.001 electrons per bohr³."]}, "run_times": {"this_property": ["Our DFT code, r²SCAN+rVV10 single point with Bader charges (46 atoms, 108 k-points): 30 s on 16 vCPUs (AMD EPYC)."]}}